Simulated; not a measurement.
{"formula": "Ca7Sn3O2", "space_group": "Cmmm", "property": "band gap", "method": {"name": "HSE06, without phonons or spin–orbit coupling, but for the values that name the coupling", "program": "dft", "known_error": "In our tests HSE06 closed several narrow gaps, of up to 0.3 eV, and an optical one of 0.75 eV. A zero can also be false where the real crystal has a lower symmetry."}, "notes": ["The calculation keeps the crystal's symmetry, so it could miss a gap that needs orbitals or charges to order, or atoms to pair."], "structure": {"cell": {"a": 4.835, "b": 24.524, "c": 4.754}, "sites": [["Ca", "2a", 0, 0, 0], ["Ca", "4i", 0, 0.1991, 0], ["Ca", "4i", 0, 0.4003, 0], ["Ca", "4j", 0, 0.0967, 0.5], ["Sn", "2c", 0.5, 0, 0.5], ["Sn", "4j", 0, 0.3062, 0.5], ["O", "4i", 0, 0.098, 0]], "relaxed_in": "r²SCAN", "starting_structure": "a calculated one from the Alexandria database"}, "values": {"band_gap_eV": 0.0, "band_gap_with_spin_orbit_eV": 0.0}, "ground_state": {"method": "r²SCAN", "program": "dft", "energy_above_hull_meV_per_atom": 90, "band_gap_eV": 0.0, "band_gap_with_spin_orbit_eV": 0.0, "magnetic_order": "none"}, "notes_on_the_results": {"notes": ["When HSE06 is made self-consistent with spin–orbit coupling, there is still no gap."]}, "run_times": {"this_property": ["HSE06 single point with band energies (12 atoms, 60 k-points, bands at 11 k-points): 5.2 min on 16 vCPUs (AMD EPYC).", "r²SCAN+SOC single point with band energies (12 atoms, 100 k-points, with a search for the band edges over many further k-points): 26 s on 16 vCPUs (AMD EPYC).", "HSE06+SOC single point with band energies (12 atoms, 60 k-points, bands at 4 k-points): 9.3 min on 32 vCPUs (AMD EPYC).", "Together these used 6.4 vCPU-hours."]}}